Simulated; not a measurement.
{"formula": "Ca2AgAu4Ge3", "space_group": "P-4m2", "property": "Mössbauer parameters", "of": {"nucleus": "197Au"}, "method": {"name": "r²SCAN", "program": "dft", "known_error": "Those of linear gold(I) were 11 to 38% too small, and those of square-planar gold(III) up to 1.9 mm/s off, most of all where the measured one is near zero."}, "notes": ["Spin–orbit coupling is left out, which can move the gradients at and beside Au. In our tests it moved some heavy elements' by next to nothing, and Bi's in Bi₂Se₃ by over half.", "The line was fitted to shifts from −1.47 to +2.45 mm/s, so one outside that range may be further off."], "caution": "Some of these results are doubtful; see the notes after them.", "values": {"sites": {"Au1": {"isomer_shift_mm_per_s": null, "quadrupole_splitting_mm_per_s": -0.28, "Vzz_1e21_V_per_m2": -2.67, "asymmetry": 0, "Vzz_axis": "along c"}, "Au2": {"isomer_shift_mm_per_s": null, "quadrupole_splitting_mm_per_s": -0.14}, "Au3": {"isomer_shift_mm_per_s": null, "quadrupole_splitting_mm_per_s": 1.74, "Vzz_1e21_V_per_m2": 16.0, "asymmetry": 0.42, "Vzz_axis": "at right angles to c"}}}, "structure": {"cell": {"a": 4.363, "c": 10.937}, "sites": [["Ca", "2g", 0, 0.5, 0.257], ["Ag", "1a", 0, 0, 0], ["Au", "1c", 0.5, 0.5, 0.5], ["Au", "1d", 0, 0, 0.5], ["Au", "2g", 0, 0.5, 0.8554], ["Ge", "1b", 0.5, 0.5, 0], ["Ge", "2g", 0, 0.5, 0.6311]], "relaxed_in": "r²SCAN", "starting_structure": "a calculated one from the Alexandria database"}, "ground_state": {"method": "r²SCAN", "program": "dft", "energy_above_hull_meV_per_atom": 68, "magnetic_order": "none"}, "notes_on_the_results": {"notes": ["The parameters are for atoms at rest. Velocities are for the γ ray of 77.3 keV. The splitting has the sign of eQVzz, for the ground level's tabulated quadrupole moment Q of +547 mb (Stone, IAEA, INDC(NDS)-0833, 2021). A site's number counts its element's sites in the structure's order.", "At Au1 the isomer shift comes out as +2.19 mm/s.", "At Au2 the isomer shift comes out as +2.13 mm/s.", "At Au2, a coarser mesh of k-points changes the quadrupole splitting by 0.04 mm/s.", "So its gradient, in 10²¹ V/m², isn't given as a value: Vzz = −1.35 along c and η = 0.", "At Au3 the isomer shift comes out as +4.05 mm/s.", "By Löwdin's projections in the DFT code, Au1's d orbitals hold 9.62 electrons, and dxy + dx²−y² − (dxz + dyz)/2 − dz² is +0.02, with z along the axis of Vzz; Au2's d orbitals hold 9.62 electrons, and dxy + dx²−y² − (dxz + dyz)/2 − dz² is +0.03, with z along the axis of Vzz; Au3's d orbitals hold 9.63 electrons, and dxy + dx²−y² − (dxz + dyz)/2 − dz² is −0.05, with z along the axis of Vzz. These counts move charge from anions to cations, so they compare only between sites with like neighbours, and to about 0.03 electron. A positive imbalance makes Vzz more positive, but uneven p orbitals, which aren't counted, often outweigh it.", "The isomer shift is against a source in Pt, from the density at the nucleus by a straight line that is fitted to the measured shifts of 12 sites. It misses those by nearly a fifth of their range, so the shift isn't given as a value."]}, "run_times": {"this_property": ["r²SCAN single point with electric field gradients (10 atoms, 1,960 k-points): 3.3 min on 4 vCPUs (Intel Xeon).", "r²SCAN single point with electric field gradients on a coarser k-mesh as a check (10 atoms, 968 k-points): 63 s on 4 vCPUs (Intel Xeon).", "r²SCAN single point (10 atoms, 432 k-points): 42 s on 4 vCPUs (AMD EPYC).", "Together these used 20 vCPU-minutes."]}}